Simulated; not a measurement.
{"formula": "BaSrMnWO6", "space_group": "F-43m", "property": "magnetic ordering temperature, exchange couplings and magnons", "method": {"name": "r²SCAN+U (U = 1.7 eV on Mn and 3 eV on W) fit to collinear orders' energies, with a classical Monte Carlo", "program": "The DFT code and UppASD 6.0.2", "known_error": "On oxides and fluorides with a U it was mostly too low, and came within a quarter of the measured ordering temperature for 7 of 9 in our first test but only 1 of 11 in a second, where it gave 0.1 to 2 times the measured one, and it was far too high for a ferromagnetic iodide."}, "notes": ["The couplings are from the energies of collinear orders, with the relaxed crystal held. 10 runs were made, in cells of up to 40 atoms. The k-meshes have 16 to 36 points.", "The Curie–Weiss temperature is much rougher than an ordering temperature, and can have the wrong sign where couplings compete.", "A coupling's neighbours are the number of such pairs that an atom of its first site has, on average.", "With the same couplings, quantum spins S would have mean-field and Curie–Weiss temperatures (S + 1)/S times as large as these classical ones.", "With a U the couplings and magnons may still be too strong. Classical spins order too low, which can hide that in the temperature.", "The values leave out spin–orbit coupling.", "The remaining notes are on the crystal's structure and ground state.", "In our tests on oxides of divalent Mn or Ni, the gap in r²SCAN with a U was mostly too narrow, by up to 1.8 eV.", "r²SCAN+U can choose the wrong magnetic order, or give one to a crystal that really has none."], "caution": "Some of these results are doubtful; see the notes after them.", "values": {"neel_temperature_K": 11, "mean_field_temperature_K": 19, "curie_weiss_temperature_K": -63, "model_keeps_the_order": true, "magnon_bandwidth_meV": 4.3, "mean_spins_with_what_they_induce_μB": {"Mn": 5.0}, "chief_couplings": [{"pair": "Mn–Mn", "distance_Å": 5.76, "neighbours": 12, "spins": "half opposed", "J_meV": -0.95}, {"pair": "Mn–Mn", "distance_Å": 8.14, "neighbours": 6, "spins": "opposed", "J_meV": -0.84}]}, "structure": {"cell": {"a": 8.142}, "sites": [["Ba", "4a", 0, 0, 0], ["Sr", "4b", 0.5, 0.5, 0.5], ["Mn", "4c", 0.25, 0.25, 0.25], ["W", "4d", 0.75, 0.75, 0.75], ["O", "24g", 0.5141, 0.25, 0.25]], "relaxed_in": "r²SCAN+U (U = 1.7 eV on Mn and 3 eV on W)", "starting_structure": "a calculated one from the Materials Project"}, "ground_state": {"method": "r²SCAN+U", "program": "dft", "energy_above_hull_meV_per_atom": 19, "magnetic_order": "antiferromagnetic"}, "notes_on_the_results": {"notes": ["They are fitted to E = −Σ J e·e over pairs of unit vectors, so a positive J favours parallel spins. There are 2 couplings, out to 8.1 Å, which take in those of longer bonds. The fit misses the energies by 0.08 meV per spin, where those energies span 11 meV per spin.", "All of one atom's couplings add up to: Mn +5.03 meV. In such a sum each counts as positive where it favours this order. In the model, parallel spins lie 11 meV per spin above this order, with the structure held.", "In the model this order is stable against every small turn, so no spiral, canting or other order lies lower.", "The order's stiffness depends on distant couplings, which stand in for all longer ones, so the Monte Carlo's figure is rough. Couplings that oppose this order cancel 53% of those that favour it. The Monte Carlo's figure is sensitive to errors in that share.", "The magnons are from linear spin-wave theory without anisotropy, and long waves travel at 3.1 km/s in the fastest direction and 1.4 in the slowest. But the long waves depend too much on distant couplings for that to be given as a value."]}, "run_times": {"this_property": ["r²SCAN+U single point, 8 runs (spin-polarised): from 22 s (20 atoms, 32 k-points) to 92 s (40 atoms, 16 k-points) on 4 vCPUs (AMD EPYC), summing to 5.8 min.", "r²SCAN+U single point, 2 runs (40 atoms, 16 k-points, spin-polarised): 20 to 27 s each on 16 vCPUs (AMD EPYC).", "UppASD, classical Heisenberg Monte Carlo temperature scan with the model's ground state and spin waves (2 spins and 18 couplings per cell, supercells of some thousands of spins): 30 s on 16 vCPUs (AMD EPYC).", "Together these used 44 vCPU-minutes."]}}